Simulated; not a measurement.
{"formula": "BaRu(BO3)2", "space_group": "R-3c", "property": "altermagnetism and spin splitting", "method": {"name": "r²SCAN", "program": "dft", "known_error": "Its classing of a given order agreed with a second analysis for all 137 antiferromagnets in our tests, and r²SCAN overstated the largest splitting by 40% in the one metal that we set against photoemission (Yang et al., arXiv:2405.12575)."}, "notes": ["These values belong to the calculated collinear order, which may well not be the real one, and another order would have others.", "The remaining notes are on the crystal's structure and ground state.", "r²SCAN can choose the wrong magnetic order, or give one to a crystal that really has none."], "caution": "Some of these results are doubtful; see the notes after them.", "values": {"is_altermagnet": true, "largest_spin_moment_within_a_sphere_μB": 1.17, "wave_type": "g", "mean_splitting_in_the_top_1_eV_of_filled_states_eV": 0.006, "mean_splitting_in_the_bottom_1_eV_of_empty_states_eV": 0.004, "largest_splitting_in_those_filled_states_eV": 0.024, "is_clearly_below_other_sorts_of_order": false, "best_other_order_less_best_altermagnet_meV_per_magnetic_atom": 0.5}, "structure": {"cell": {"a": 5.008, "c": 34.164}, "sites": [["Ba", "6a", 0, 0, 0.25], ["Ru", "6b", 0, 0, 0], ["B", "12c", 0, 0, 0.1356], ["O", "36f", 0.0298, 0.4388, 0.2996]], "relaxed_in": "r²SCAN", "starting_structure": "a calculated one from the Open Quantum Materials Database"}, "ground_state": {"method": "r²SCAN", "program": "dft", "energy_above_hull_meV_per_atom": 69, "magnetic_order": "antiferromagnetic"}, "notes_on_the_results": {"notes": ["In the calculated order, spins are parallel out to 5.01 Å, and opposed in all of the Ru–Ru pairs at 6.39 Å and in all at 8.12 Å. The real crystal's pattern can be another.", "It is an altermagnet, of g-wave type. No translation or inversion takes one spin's atoms to the other's, but a twofold rotation does. So the two spins' bands are split, with a sign that changes across four surfaces through Γ. Of the orders that were searched, the best that isn't an altermagnet lies within 1 meV per Ru of it, which is too close to rank. That compares the best order of each sort on the structure and k-points of the search's rougher runs, and so leaves out what each gains by relaxing. An order that alternates from cell to cell is no altermagnet. For each of the 3 distinct ways to double the cell, the one that is most like this order was also run, with no atom moved from this order's own relaxed structure. The lowest of those, which alternates across the (001) planes, lies within 1 meV per Ru of it, which is too close to rank. The energy that is given for the best other order counts the lowest of the doubled cells too.", "The splittings leave out spin–orbit coupling, and are between each band and the same band of the other spin at its k-point. A mean splitting is over a mesh of 1,009 k-points that is skewed to keep off the planes where symmetry allows no splitting. The largest splitting found in the top 1 eV of the filled states is 0.024 eV, between −0.17 and −0.15 eV from the valence top, at a point near k = (0.33, 0.13, 1.37). Bands are paired in order of energy, which understates a splitting where they cross. Here k is in the reciprocal axes of the conventional cell.", "The remaining notes are on the crystal's structure and ground state.", "Without a U, the gap in r²SCAN of a compound with moments on an open d shell can be several times too narrow.", "The ground state leaves out spin–orbit coupling, which is strong on Ru, and can change or remove the moments, and with them the order and any gap."]}, "run_times": {"this_property": ["r²SCAN single point with band energies (20 atoms, 200 k-points, bands at 504 k-points, spin-polarised): 47 s on 16 vCPUs (AMD EPYC).", "r²SCAN single point, 4 runs (spin-polarised): from 12 s (20 atoms, 128 k-points) to 30 s (40 atoms, 64 k-points) on 16 vCPUs (AMD EPYC), summing to 78 s.", "Together these used 33 vCPU-minutes."]}}